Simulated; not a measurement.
{"formula": "Hf2WO4(PO4)2", "space_group": "Pbcn", "property": "electric field gradients and quadrupole couplings", "method": {"name": "r²SCAN", "program": "dft", "known_error": "In our tests on 74 crystals, 83 quadrupole couplings of various elements lay typically 10% from the measured ones, and within 25% four times in five, though small ones can be far off."}, "notes": ["The gradients are for atoms at rest. Vzz is the tensor's principal value of largest size. A coupling is the size of eQVzz/h, for the isotope's tabulated quadrupole moment Q (Stone, IAEA, INDC(NDS)-0833, 2021). A site's number counts its element's sites in the structure's order.", "Spin–orbit coupling is left out, which can move the gradients at and beside Hf and W. In our tests it moved some heavy elements' by next to nothing, and Bi's in Bi₂Se₃ by over half.", "We haven't compared a gradient at W with measurement, so the known error doesn't cover it.", "The remaining notes are on the crystal's structure and ground state.", "In a wide-gap oxide of Ti, V, Nb, Ta, Mo or W, the gap in r²SCAN is typically 0 to 15% below the measured edge of absorption, by our tests."], "values": {"sites": {"Hf": {"Vzz_1e21_V_per_m2": -11.6, "asymmetry": 0.27, "isotope": "177Hf", "quadrupole_coupling_size_MHz": 947, "highest_NQR_line_MHz": 202}, "W": {"Vzz_1e21_V_per_m2": 3.86, "asymmetry": 0.4}, "P": {"Vzz_1e21_V_per_m2": 0.46, "asymmetry": 0.78}, "O1": {"Vzz_1e21_V_per_m2": 9.62, "asymmetry": 0.04, "Vzz_axis": "towards a neighbouring P", "isotope": "17O", "quadrupole_coupling_size_MHz": 5.96, "highest_NQR_line_MHz": 1.79}, "O2": {"Vzz_1e21_V_per_m2": 3.31, "asymmetry": 0.08, "Vzz_axis": "towards a neighbouring W", "isotope": "17O", "quadrupole_coupling_size_MHz": 2.05, "highest_NQR_line_MHz": 0.615}, "O3": {"Vzz_1e21_V_per_m2": 2.87, "asymmetry": 0.07, "Vzz_axis": "towards a neighbouring W", "isotope": "17O", "quadrupole_coupling_size_MHz": 1.78, "highest_NQR_line_MHz": 0.532}, "O4": {"Vzz_1e21_V_per_m2": 9.49, "asymmetry": 0.09, "Vzz_axis": "towards a neighbouring P", "isotope": "17O", "quadrupole_coupling_size_MHz": 5.88, "highest_NQR_line_MHz": 1.76}, "O5": {"Vzz_1e21_V_per_m2": 9.35, "asymmetry": 0.05, "Vzz_axis": "towards a neighbouring P", "isotope": "17O", "quadrupole_coupling_size_MHz": 5.79, "highest_NQR_line_MHz": 1.74}, "O6": {"Vzz_1e21_V_per_m2": 9.23, "asymmetry": 0.08, "Vzz_axis": "towards a neighbouring P", "isotope": "17O", "quadrupole_coupling_size_MHz": 5.72, "highest_NQR_line_MHz": 1.71}}}, "structure": {"cell": {"a": 12.321, "b": 9.174, "c": 9.354}, "sites": [["Hf", "8d", 0.1306, 0.226, 0.0484], ["W", "4c", 0, 0.5388, 0.25], ["P", "8d", 0.1436, 0.1169, 0.395], ["O", "8d", 0.0275, 0.17, 0.4165], ["O", "8d", 0.0706, 0.3492, 0.8732], ["O", "8d", 0.0943, 0.426, 0.1595], ["O", "8d", 0.152, 0.0458, 0.9291], ["O", "8d", 0.1772, 0.1414, 0.2387], ["O", "8d", 0.2192, 0.2012, 0.495]], "relaxed_in": "r²SCAN", "starting_structure": "a guess, made by putting other elements into another crystal's structure, and relaxing or resizing it with learned potentials"}, "ground_state": {"method": "r²SCAN", "program": "dft", "energy_above_hull_meV_per_atom": 0, "magnetic_order": "none"}, "notes_on_the_results": {"notes": ["By Löwdin's projections, O1's p orbital along the axis of Vzz holds 1.55 electrons, and the two across it 1.78 each on average; O4's p orbital along the axis of Vzz holds 1.55 electrons, and the two across it 1.77 each on average; O5's p orbital along the axis of Vzz holds 1.55 electrons, and the two across it 1.77 each on average. These counts move charge from anions to cations, so they compare only between sites with like neighbours, and to about 0.03 electron. In our tests such counts followed large changes of a gradient, but not always those of about 10%."]}, "run_times": {"this_property": ["r²SCAN single point with electric field gradients (68 atoms, 36 k-points): 75 s on 16 vCPUs (Intel Xeon).", "r²SCAN single point (68 atoms, 36 k-points): 45 s on 16 vCPUs (AMD EPYC).", "Together these used 32 vCPU-minutes."]}}